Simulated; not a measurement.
{"series": "XPS lines: F, at the vacancy that O227 leaves in a stack of amorphous HfO₂ on amorphous InGa₃Zn₂O₈, and in stacks made from the same glass, by the channel's share of In among In and Ga", "what_changes": "the channel's share of In among In and Ga, and with it the glass's own bonds and built-in field, as it rearranged when its cations were replaced. So a change between members is partly an accident of this small cell, and needn't have the sign of the mean over a film. The atom with the hole differs too, as each member says", "about": "These values are gathered from the members' own records, and the series may have further members that aren't given here. A pair of members is compared in the methods that have both. The methods disagree on it if two put it in opposite orders, each by more than any stated margin, and it's otherwise too close to tell if one is within that margin. Signs are counted likewise. A percentage is null where the mean size is within the margin. Agreement between methods doesn't show that they're right.", "quantities": [{"quantity": "the added atom's F 1s binding energy from the valence edge of the first layer, in eV, with the defect in charge +1", "methods_and_checks": [{"for": ["50%: a vacancy of O, with F (built at O227), 2.6 Å into the amorphous InGaZnO₄ from interface 1: F261, added, with bonds to one Ga and one In"], "about": "XPS binding energies by ΔSCF in VASP 6.6.1, with plane waves to 420 eV and PAW potentials, in the screened hybrid HSE06, the meta-GGA r²SCAN and the GGA PBEsol, each self-consistent. A binding energy is the total energy with one core electron taken from one atom, less the ground state's, with the atoms held. The valence electrons relax about the hole. The hole is spherical and has no spin, and the other core electrons are frozen, so there are no multiplets, spin–orbit splittings, satellites or widths. The structures were relaxed beforehand in our DFT code's HSE06. The runs have the one k-point (¼, ¼, ¼). The electron leaves the cell, and the hole's periodic images are removed by this study's own solution of Komsa and Pasquarello's model, with the layers' calculated optical permittivities. That leaves a lone hole at its nearest interface, with the thick layer on each side going on for ever, and with any layer of under 8.5 Å between them as it is. No layer has free carriers. The defect has the lowest form that a search found near its site, from starts that were built by rule or proposed by learned potentials. It's named as it was built, and its bonds show what it became. Only a few of the added and near atoms have a hole. Most near ones were picked for a bond to an added atom or for the largest change of their potential in our DFT code, so they aren't typical. Each charge has the spin that a search for lower electronic states found in our DFT code, and keeps it with the hole. Of the charges that stayed at the defect, those given are up to three that HSE06 has lowest as the Fermi level crosses the upper half of the gap of amorphous InGaZnO₄, with the one at its top, and the neutral one of a bare O vacancy. None under −4 was tried, and those over +4 only for some impurities and added protons. The defect's own images are removed by that model too, with static permittivities, and its cell is lined up with the clean stack at the far atoms. Each binding energy is calculated as a difference from the same line in a gas, and put on an absolute scale by the measured F 1s at 694.23 eV in HF (as given in Huang, J. Chem. Theory Comput., 20, 7990, 2024). A shift uses no measured value. The valence edge of amorphous InGaZnO₄ is its bulk's, at the layer's middle in the clean stack, in each functional's own bands, and a crystal's includes spin–orbit coupling. Its distance from this cell's last filled level is our DFT code's, with r²SCAN's for PBEsol. A measurement from the Fermi level is higher by that level's height over the edge. Against measurements, this study's HSE06 values (r²SCAN's at metals) were off on average by 0.32 eV (28.4%) in 55 shifts of atoms at interfaces or defects (with the right sign in 50 of the 51 of 0.3 eV or more), 0.33 eV (12.1%) in 16 shifts between layers (with the right sign in 16 of the 16 of 0.3 eV or more) and 0.42 eV (42% of a typical shift of 1 eV) in 38 lines counted from another element's or from a metal's Fermi level. Our marks are 25% with nine right signs in ten for each of the first two groups, and 0.5 eV for the third. By those, the first misses. Without GeO₂'s values, whose miss led us to change Ge's PAW file, the first group was 0.29 eV (26.6%) off, and the first misses. 49 more measured values have no calculated one. A measured peak's assignment to a bonding is itself often inferred, and some were measured on another shell, as Ga's and Ge's 3d. As a test of the frozen core, HSE06's shifts between gas molecules were set against all-electron ΔSCF in PySCF: F 1s was, on average over 9 shifts, 0.05 eV (3%) off, mostly too large. Each value is one atom's, in one small model, and atoms of one bonding differ by a few tenths of an eV in a glass. The core is frozen but for the hole."}, {"for": ["75%: a vacancy of O, with F (built at O227), 2.8 Å into the amorphous In₃GaZn₂O₈ from interface 1: F261, added, with bonds to two In and one Ga"], "about": "XPS binding energies by ΔSCF in VASP 6.6.1, with plane waves to 420 eV and PAW potentials, in the screened hybrid HSE06, the meta-GGA r²SCAN and the GGA PBEsol, each self-consistent. A binding energy is the total energy with one core electron taken from one atom, less the ground state's, with the atoms held. The valence electrons relax about the hole. The hole is spherical and has no spin, and the other core electrons are frozen, so there are no multiplets, spin–orbit splittings, satellites or widths. The structures were relaxed beforehand in our DFT code's HSE06. The runs have the one k-point (¼, ¼, ¼). The electron leaves the cell, and the hole's periodic images are removed by this study's own solution of Komsa and Pasquarello's model, with the layers' calculated optical permittivities. That leaves a lone hole at its nearest interface, with the thick layer on each side going on for ever, and with any layer of under 8.5 Å between them as it is. No layer has free carriers. The defect has the lowest form that a search found near its site, from starts that were built by rule or proposed by learned potentials. It's named as it was built, and its bonds show what it became. Only a few of the added and near atoms have a hole. Most near ones were picked for a bond to an added atom or for the largest change of their potential in our DFT code, so they aren't typical. Each charge has the spin that a search for lower electronic states found in our DFT code, and keeps it with the hole. Of the charges that stayed at the defect, those given are up to three that HSE06 has lowest as the Fermi level crosses the upper half of the gap of amorphous In₃GaZn₂O₈, with the one at its top, and the neutral one of a bare O vacancy. None under −4 was tried, and those over +4 only for some impurities and added protons. The defect's own images are removed by that model too, with static permittivities, and its cell is lined up with the clean stack at the far atoms. Each binding energy is calculated as a difference from the same line in a gas, and put on an absolute scale by the measured F 1s at 694.23 eV in HF (as given in Huang, J. Chem. Theory Comput., 20, 7990, 2024). A shift uses no measured value. The valence edge of amorphous In₃GaZn₂O₈ is its bulk's, at the layer's middle in the clean stack, in each functional's own bands, and a crystal's includes spin–orbit coupling. Its distance from this cell's last filled level is our DFT code's, with r²SCAN's for PBEsol. A measurement from the Fermi level is higher by that level's height over the edge. Against measurements, this study's HSE06 values (r²SCAN's at metals) were off on average by 0.32 eV (28.4%) in 55 shifts of atoms at interfaces or defects (with the right sign in 50 of the 51 of 0.3 eV or more), 0.33 eV (12.1%) in 16 shifts between layers (with the right sign in 16 of the 16 of 0.3 eV or more) and 0.42 eV (42% of a typical shift of 1 eV) in 38 lines counted from another element's or from a metal's Fermi level. Our marks are 25% with nine right signs in ten for each of the first two groups, and 0.5 eV for the third. By those, the first misses. Without GeO₂'s values, whose miss led us to change Ge's PAW file, the first group was 0.29 eV (26.6%) off, and the first misses. 49 more measured values have no calculated one. A measured peak's assignment to a bonding is itself often inferred, and some were measured on another shell, as Ga's and Ge's 3d. As a test of the frozen core, HSE06's shifts between gas molecules were set against all-electron ΔSCF in PySCF: F 1s was, on average over 9 shifts, 0.05 eV (3%) off, mostly too large. Each value is one atom's, in one small model, and atoms of one bonding differ by a few tenths of an eV in a glass. The core is frozen but for the hole."}], "members": [{"member": "50%: a vacancy of O, with F (built at O227), 2.6 Å into the amorphous InGaZnO₄ from interface 1: F261, added, with bonds to one Ga and one In", "note": "With the defect in charge +1, 5 bonds beyond the defect's own atoms have formed or broken, so the changes include a rearrangement of the stack.", "HSE06": 683.14, "r²SCAN": 683.97, "PBEsol": 683.98}, {"member": "75%: a vacancy of O, with F (built at O227), 2.8 Å into the amorphous In₃GaZn₂O₈ from interface 1: F261, added, with bonds to two In and one Ga", "HSE06": 682.95, "r²SCAN": 683.87, "PBEsol": 683.93}], "agreement": {"margin": 0.1, "all methods": {"on_each_member's_sign": {"agree": 2, "disagree": 0}, "on_each_pair's_order": {"agree": 0, "disagree": 0, "too_close_to_tell": 1}}, "r²SCAN against HSE06": {"on_each_member's_sign": {"agree": 2, "disagree": 0}, "on_each_pair's_order": {"agree": 0, "disagree": 0, "too_close_to_tell": 1}, "mean_difference": 0.875, "mean_absolute_difference_as_percent_of_the_mean_size": 0.1, "mean_absolute_difference_in_changes_between_members_as_percent_of_their_mean_size": 47.4}, "PBEsol against HSE06": {"on_each_member's_sign": {"agree": 2, "disagree": 0}, "on_each_pair's_order": {"agree": 0, "disagree": 0, "too_close_to_tell": 1}, "mean_difference": 0.91, "mean_absolute_difference_as_percent_of_the_mean_size": 0.1, "mean_absolute_difference_in_changes_between_members_as_percent_of_their_mean_size": 73.7}}}, {"quantity": "the change that the defect makes in an atom's Ga 2p binding energy, in eV, with the defect in charge +1", "methods_and_checks": [{"for": ["50%: a vacancy of O, with F (built at O227), 2.6 Å into the amorphous InGaZnO₄ from interface 1: Ga12, bonded to the added F, with bonds to three O and one F"], "about": "XPS binding energies by ΔSCF in VASP 6.6.1, with plane waves to 420 eV and PAW potentials, in the screened hybrid HSE06, the meta-GGA r²SCAN and the GGA PBEsol, each self-consistent. A binding energy is the total energy with one core electron taken from one atom, less the ground state's, with the atoms held. The valence electrons relax about the hole. The hole is spherical and has no spin, and the other core electrons are frozen, so there are no multiplets, spin–orbit splittings, satellites or widths. The structures were relaxed beforehand in our DFT code's HSE06. The runs have the one k-point (¼, ¼, ¼). The electron leaves the cell, and the hole's periodic images are removed by this study's own solution of Komsa and Pasquarello's model, with the layers' calculated optical permittivities. That leaves a lone hole at its nearest interface, with the thick layer on each side going on for ever, and with any layer of under 8.5 Å between them as it is. No layer has free carriers. The defect has the lowest form that a search found near its site, from starts that were built by rule or proposed by learned potentials. It's named as it was built, and its bonds show what it became. Only a few of the added and near atoms have a hole. Most near ones were picked for a bond to an added atom or for the largest change of their potential in our DFT code, so they aren't typical. Each charge has the spin that a search for lower electronic states found in our DFT code, and keeps it with the hole. Of the charges that stayed at the defect, those given are up to three that HSE06 has lowest as the Fermi level crosses the upper half of the gap of amorphous InGaZnO₄, with the one at its top, and the neutral one of a bare O vacancy. None under −4 was tried, and those over +4 only for some impurities and added protons. The defect's own images are removed by that model too, with static permittivities, and its cell is lined up with the clean stack at the far atoms. Each binding energy is calculated as a difference from the same line in a gas. A shift uses no measured value. The valence edge of amorphous InGaZnO₄ is its bulk's, at the layer's middle in the clean stack, in each functional's own bands, and a crystal's includes spin–orbit coupling. Its distance from this cell's last filled level is our DFT code's, with r²SCAN's for PBEsol. A measurement from the Fermi level is higher by that level's height over the edge. Against measurements, this study's HSE06 values (r²SCAN's at metals) were off on average by 0.32 eV (28.4%) in 55 shifts of atoms at interfaces or defects (with the right sign in 50 of the 51 of 0.3 eV or more), 0.33 eV (12.1%) in 16 shifts between layers (with the right sign in 16 of the 16 of 0.3 eV or more) and 0.42 eV (42% of a typical shift of 1 eV) in 38 lines counted from another element's or from a metal's Fermi level. Our marks are 25% with nine right signs in ten for each of the first two groups, and 0.5 eV for the third. By those, the first misses. Without GeO₂'s values, whose miss led us to change Ge's PAW file, the first group was 0.29 eV (26.6%) off, and the first misses. 49 more measured values have no calculated one. A measured peak's assignment to a bonding is itself often inferred, and some were measured on another shell, as Ga's and Ge's 3d. Of the shifts in the first two groups, Ga's 6 were 0.39 eV (55%) off, too small. As a test of the frozen core, HSE06's shifts between gas molecules were set against all-electron ΔSCF in PySCF: Ga 2p was, on average over 2 shifts, 0.08 eV (5%) too large. Each value is one atom's, in one small model, and atoms of one bonding differ by a few tenths of an eV in a glass. The core is frozen but for the hole."}, {"for": ["75%: a vacancy of O, with F (built at O227), 2.8 Å into the amorphous In₃GaZn₂O₈ from interface 1: Ga12, bonded to the added F, with bonds to four O and one F"], "about": "XPS binding energies by ΔSCF in VASP 6.6.1, with plane waves to 420 eV and PAW potentials, in the screened hybrid HSE06, the meta-GGA r²SCAN and the GGA PBEsol, each self-consistent. A binding energy is the total energy with one core electron taken from one atom, less the ground state's, with the atoms held. The valence electrons relax about the hole. The hole is spherical and has no spin, and the other core electrons are frozen, so there are no multiplets, spin–orbit splittings, satellites or widths. The structures were relaxed beforehand in our DFT code's HSE06. The runs have the one k-point (¼, ¼, ¼). The electron leaves the cell, and the hole's periodic images are removed by this study's own solution of Komsa and Pasquarello's model, with the layers' calculated optical permittivities. That leaves a lone hole at its nearest interface, with the thick layer on each side going on for ever, and with any layer of under 8.5 Å between them as it is. No layer has free carriers. The defect has the lowest form that a search found near its site, from starts that were built by rule or proposed by learned potentials. It's named as it was built, and its bonds show what it became. Only a few of the added and near atoms have a hole. Most near ones were picked for a bond to an added atom or for the largest change of their potential in our DFT code, so they aren't typical. Each charge has the spin that a search for lower electronic states found in our DFT code, and keeps it with the hole. Of the charges that stayed at the defect, those given are up to three that HSE06 has lowest as the Fermi level crosses the upper half of the gap of amorphous In₃GaZn₂O₈, with the one at its top, and the neutral one of a bare O vacancy. None under −4 was tried, and those over +4 only for some impurities and added protons. The defect's own images are removed by that model too, with static permittivities, and its cell is lined up with the clean stack at the far atoms. Each binding energy is calculated as a difference from the same line in a gas. A shift uses no measured value. The valence edge of amorphous In₃GaZn₂O₈ is its bulk's, at the layer's middle in the clean stack, in each functional's own bands, and a crystal's includes spin–orbit coupling. Its distance from this cell's last filled level is our DFT code's, with r²SCAN's for PBEsol. A measurement from the Fermi level is higher by that level's height over the edge. Against measurements, this study's HSE06 values (r²SCAN's at metals) were off on average by 0.32 eV (28.4%) in 55 shifts of atoms at interfaces or defects (with the right sign in 50 of the 51 of 0.3 eV or more), 0.33 eV (12.1%) in 16 shifts between layers (with the right sign in 16 of the 16 of 0.3 eV or more) and 0.42 eV (42% of a typical shift of 1 eV) in 38 lines counted from another element's or from a metal's Fermi level. Our marks are 25% with nine right signs in ten for each of the first two groups, and 0.5 eV for the third. By those, the first misses. Without GeO₂'s values, whose miss led us to change Ge's PAW file, the first group was 0.29 eV (26.6%) off, and the first misses. 49 more measured values have no calculated one. A measured peak's assignment to a bonding is itself often inferred, and some were measured on another shell, as Ga's and Ge's 3d. Of the shifts in the first two groups, Ga's 6 were 0.39 eV (55%) off, too small. As a test of the frozen core, HSE06's shifts between gas molecules were set against all-electron ΔSCF in PySCF: Ga 2p was, on average over 2 shifts, 0.08 eV (5%) too large. Each value is one atom's, in one small model, and atoms of one bonding differ by a few tenths of an eV in a glass. The core is frozen but for the hole."}], "members": [{"member": "50%: a vacancy of O, with F (built at O227), 2.6 Å into the amorphous InGaZnO₄ from interface 1: Ga12, bonded to the added F, with bonds to three O and one F", "note": "With the defect in charge +1, 5 bonds beyond the defect's own atoms have formed or broken, so the changes include a rearrangement of the stack.", "HSE06": 0.82, "r²SCAN": 0.78, "PBEsol": 0.71}, {"member": "75%: a vacancy of O, with F (built at O227), 2.8 Å into the amorphous In₃GaZn₂O₈ from interface 1: Ga12, bonded to the added F, with bonds to four O and one F", "HSE06": 0.57, "r²SCAN": 0.56, "PBEsol": 0.49}], "agreement": {"margin": 0.1, "all methods": {"on_each_member's_sign": {"agree": 2, "disagree": 0}, "on_each_pair's_order": {"agree": 1, "disagree": 0}}, "r²SCAN against HSE06": {"on_each_member's_sign": {"agree": 2, "disagree": 0}, "on_each_pair's_order": {"agree": 1, "disagree": 0}, "mean_difference": -0.025, "mean_absolute_difference_as_percent_of_the_mean_size": 3.6, "mean_absolute_difference_in_changes_between_members_as_percent_of_their_mean_size": 12.0}, "PBEsol against HSE06": {"on_each_member's_sign": {"agree": 2, "disagree": 0}, "on_each_pair's_order": {"agree": 1, "disagree": 0}, "mean_difference": -0.095, "mean_absolute_difference_as_percent_of_the_mean_size": 13.7, "mean_absolute_difference_in_changes_between_members_as_percent_of_their_mean_size": 12.0}}}, {"quantity": "the change that the defect makes in an atom's In 3d binding energy, in eV, with the defect in charge +1", "methods_and_checks": [{"for": ["50%: a vacancy of O, with F (built at O227), 2.6 Å into the amorphous InGaZnO₄ from interface 1: In21, 2.4 Å from the defect's centre, with bonds to four O"], "about": "XPS binding energies by ΔSCF in VASP 6.6.1, with plane waves to 420 eV and PAW potentials, in the screened hybrid HSE06, the meta-GGA r²SCAN and the GGA PBEsol, each self-consistent. A binding energy is the total energy with one core electron taken from one atom, less the ground state's, with the atoms held. The valence electrons relax about the hole. The hole is spherical and has no spin, and the other core electrons are frozen, so there are no multiplets, spin–orbit splittings, satellites or widths. The structures were relaxed beforehand in our DFT code's HSE06. The runs have the one k-point (¼, ¼, ¼). The electron leaves the cell, and the hole's periodic images are removed by this study's own solution of Komsa and Pasquarello's model, with the layers' calculated optical permittivities. That leaves a lone hole at its nearest interface, with the thick layer on each side going on for ever, and with any layer of under 8.5 Å between them as it is. No layer has free carriers. The defect has the lowest form that a search found near its site, from starts that were built by rule or proposed by learned potentials. It's named as it was built, and its bonds show what it became. Only a few of the added and near atoms have a hole. Most near ones were picked for a bond to an added atom or for the largest change of their potential in our DFT code, so they aren't typical. Each charge has the spin that a search for lower electronic states found in our DFT code, and keeps it with the hole. Of the charges that stayed at the defect, those given are up to three that HSE06 has lowest as the Fermi level crosses the upper half of the gap of amorphous InGaZnO₄, with the one at its top, and the neutral one of a bare O vacancy. None under −4 was tried, and those over +4 only for some impurities and added protons. The defect's own images are removed by that model too, with static permittivities, and its cell is lined up with the clean stack at the far atoms. Each binding energy is calculated as a difference from the same line in a gas. A shift uses no measured value. The valence edge of amorphous InGaZnO₄ is its bulk's, at the layer's middle in the clean stack, in each functional's own bands, and a crystal's includes spin–orbit coupling. Its distance from this cell's last filled level is our DFT code's, with r²SCAN's for PBEsol. A measurement from the Fermi level is higher by that level's height over the edge. Against measurements, this study's HSE06 values (r²SCAN's at metals) were off on average by 0.32 eV (28.4%) in 55 shifts of atoms at interfaces or defects (with the right sign in 50 of the 51 of 0.3 eV or more), 0.33 eV (12.1%) in 16 shifts between layers (with the right sign in 16 of the 16 of 0.3 eV or more) and 0.42 eV (42% of a typical shift of 1 eV) in 38 lines counted from another element's or from a metal's Fermi level. Our marks are 25% with nine right signs in ten for each of the first two groups, and 0.5 eV for the third. By those, the first misses. Without GeO₂'s values, whose miss led us to change Ge's PAW file, the first group was 0.29 eV (26.6%) off, and the first misses. 49 more measured values have no calculated one. A measured peak's assignment to a bonding is itself often inferred, and some were measured on another shell, as Ga's and Ge's 3d. Of the shifts in the first two groups, In's 2 were 0.20 eV (41%) off, too small. As a test of the frozen core, HSE06's shifts between gas molecules were set against all-electron ΔSCF in PySCF: In 3d was, in one shift, within 0.01 eV (1%). Each value is one atom's, in one small model, and atoms of one bonding differ by a few tenths of an eV in a glass. The core is frozen but for the hole."}, {"for": ["75%: a vacancy of O, with F (built at O227), 2.8 Å into the amorphous In₃GaZn₂O₈ from interface 1: In26, bonded to the added F, with bonds to five O and one F"], "about": "XPS binding energies by ΔSCF in VASP 6.6.1, with plane waves to 420 eV and PAW potentials, in the screened hybrid HSE06, the meta-GGA r²SCAN and the GGA PBEsol, each self-consistent. A binding energy is the total energy with one core electron taken from one atom, less the ground state's, with the atoms held. The valence electrons relax about the hole. The hole is spherical and has no spin, and the other core electrons are frozen, so there are no multiplets, spin–orbit splittings, satellites or widths. The structures were relaxed beforehand in our DFT code's HSE06. The runs have the one k-point (¼, ¼, ¼). The electron leaves the cell, and the hole's periodic images are removed by this study's own solution of Komsa and Pasquarello's model, with the layers' calculated optical permittivities. That leaves a lone hole at its nearest interface, with the thick layer on each side going on for ever, and with any layer of under 8.5 Å between them as it is. No layer has free carriers. The defect has the lowest form that a search found near its site, from starts that were built by rule or proposed by learned potentials. It's named as it was built, and its bonds show what it became. Only a few of the added and near atoms have a hole. Most near ones were picked for a bond to an added atom or for the largest change of their potential in our DFT code, so they aren't typical. Each charge has the spin that a search for lower electronic states found in our DFT code, and keeps it with the hole. Of the charges that stayed at the defect, those given are up to three that HSE06 has lowest as the Fermi level crosses the upper half of the gap of amorphous In₃GaZn₂O₈, with the one at its top, and the neutral one of a bare O vacancy. None under −4 was tried, and those over +4 only for some impurities and added protons. The defect's own images are removed by that model too, with static permittivities, and its cell is lined up with the clean stack at the far atoms. Each binding energy is calculated as a difference from the same line in a gas. A shift uses no measured value. The valence edge of amorphous In₃GaZn₂O₈ is its bulk's, at the layer's middle in the clean stack, in each functional's own bands, and a crystal's includes spin–orbit coupling. Its distance from this cell's last filled level is our DFT code's, with r²SCAN's for PBEsol. A measurement from the Fermi level is higher by that level's height over the edge. Against measurements, this study's HSE06 values (r²SCAN's at metals) were off on average by 0.32 eV (28.4%) in 55 shifts of atoms at interfaces or defects (with the right sign in 50 of the 51 of 0.3 eV or more), 0.33 eV (12.1%) in 16 shifts between layers (with the right sign in 16 of the 16 of 0.3 eV or more) and 0.42 eV (42% of a typical shift of 1 eV) in 38 lines counted from another element's or from a metal's Fermi level. Our marks are 25% with nine right signs in ten for each of the first two groups, and 0.5 eV for the third. By those, the first misses. Without GeO₂'s values, whose miss led us to change Ge's PAW file, the first group was 0.29 eV (26.6%) off, and the first misses. 49 more measured values have no calculated one. A measured peak's assignment to a bonding is itself often inferred, and some were measured on another shell, as Ga's and Ge's 3d. Of the shifts in the first two groups, In's 2 were 0.20 eV (41%) off, too small. As a test of the frozen core, HSE06's shifts between gas molecules were set against all-electron ΔSCF in PySCF: In 3d was, in one shift, within 0.01 eV (1%). Each value is one atom's, in one small model, and atoms of one bonding differ by a few tenths of an eV in a glass. The core is frozen but for the hole."}], "members": [{"member": "50%: a vacancy of O, with F (built at O227), 2.6 Å into the amorphous InGaZnO₄ from interface 1: In21, 2.4 Å from the defect's centre, with bonds to four O", "note": "With the defect in charge +1, 5 bonds beyond the defect's own atoms have formed or broken, so the changes include a rearrangement of the stack.", "HSE06": 0.45, "r²SCAN": 0.43, "PBEsol": 0.39}, {"member": "75%: a vacancy of O, with F (built at O227), 2.8 Å into the amorphous In₃GaZn₂O₈ from interface 1: In26, bonded to the added F, with bonds to five O and one F", "HSE06": 0.42, "r²SCAN": 0.4, "PBEsol": 0.36}], "agreement": {"margin": 0.1, "all methods": {"on_each_member's_sign": {"agree": 2, "disagree": 0}, "on_each_pair's_order": {"agree": 0, "disagree": 0, "too_close_to_tell": 1}}, "r²SCAN against HSE06": {"on_each_member's_sign": {"agree": 2, "disagree": 0}, "on_each_pair's_order": {"agree": 0, "disagree": 0, "too_close_to_tell": 1}, "mean_difference": -0.02, "mean_absolute_difference_as_percent_of_the_mean_size": 4.6, "mean_absolute_difference_in_changes_between_members_as_percent_of_their_mean_size": null}, "PBEsol against HSE06": {"on_each_member's_sign": {"agree": 2, "disagree": 0}, "on_each_pair's_order": {"agree": 0, "disagree": 0, "too_close_to_tell": 1}, "mean_difference": -0.06, "mean_absolute_difference_as_percent_of_the_mean_size": 13.8, "mean_absolute_difference_in_changes_between_members_as_percent_of_their_mean_size": null}}}, {"quantity": "the change that the defect makes in an atom's O 1s binding energy, in eV, with the defect in charge +1", "methods_and_checks": [{"for": ["50%: a vacancy of O, with F (built at O227), 2.6 Å into the amorphous InGaZnO₄ from interface 1: O85, 2.8 Å from the defect's centre, with bonds to two Zn and one In"], "about": "XPS binding energies by ΔSCF in VASP 6.6.1, with plane waves to 420 eV and PAW potentials, in the screened hybrid HSE06, the meta-GGA r²SCAN and the GGA PBEsol, each self-consistent. A binding energy is the total energy with one core electron taken from one atom, less the ground state's, with the atoms held. The valence electrons relax about the hole. The hole is spherical and has no spin, and the other core electrons are frozen, so there are no multiplets, spin–orbit splittings, satellites or widths. The structures were relaxed beforehand in our DFT code's HSE06. The runs have the one k-point (¼, ¼, ¼). The electron leaves the cell, and the hole's periodic images are removed by this study's own solution of Komsa and Pasquarello's model, with the layers' calculated optical permittivities. That leaves a lone hole at its nearest interface, with the thick layer on each side going on for ever, and with any layer of under 8.5 Å between them as it is. No layer has free carriers. The defect has the lowest form that a search found near its site, from starts that were built by rule or proposed by learned potentials. It's named as it was built, and its bonds show what it became. Only a few of the added and near atoms have a hole. Most near ones were picked for a bond to an added atom or for the largest change of their potential in our DFT code, so they aren't typical. Each charge has the spin that a search for lower electronic states found in our DFT code, and keeps it with the hole. Of the charges that stayed at the defect, those given are up to three that HSE06 has lowest as the Fermi level crosses the upper half of the gap of amorphous InGaZnO₄, with the one at its top, and the neutral one of a bare O vacancy. None under −4 was tried, and those over +4 only for some impurities and added protons. The defect's own images are removed by that model too, with static permittivities, and its cell is lined up with the clean stack at the far atoms. Each binding energy is calculated as a difference from the same line in a gas, and put on an absolute scale by the measured O 1s at 539.9 eV in H₂O (as given in Huang, J. Chem. Theory Comput., 20, 7990, 2024). A shift uses no measured value. The valence edge of amorphous InGaZnO₄ is its bulk's, at the layer's middle in the clean stack, in each functional's own bands, and a crystal's includes spin–orbit coupling. Its distance from this cell's last filled level is our DFT code's, with r²SCAN's for PBEsol. A measurement from the Fermi level is higher by that level's height over the edge. Against measurements, this study's HSE06 values (r²SCAN's at metals) were off on average by 0.32 eV (28.4%) in 55 shifts of atoms at interfaces or defects (with the right sign in 50 of the 51 of 0.3 eV or more), 0.33 eV (12.1%) in 16 shifts between layers (with the right sign in 16 of the 16 of 0.3 eV or more) and 0.42 eV (42% of a typical shift of 1 eV) in 38 lines counted from another element's or from a metal's Fermi level. Our marks are 25% with nine right signs in ten for each of the first two groups, and 0.5 eV for the third. By those, the first misses. Without GeO₂'s values, whose miss led us to change Ge's PAW file, the first group was 0.29 eV (26.6%) off, and the first misses. 49 more measured values have no calculated one. A measured peak's assignment to a bonding is itself often inferred, and some were measured on another shell, as Ga's and Ge's 3d. Of the shifts in the first two groups, O's 12 were 0.50 eV (32.1%) off. As a test of the frozen core, HSE06's shifts between gas molecules were set against all-electron ΔSCF in PySCF: O 1s was, on average over 15 shifts, 0.02 eV (1%) off. Each value is one atom's, in one small model, and atoms of one bonding differ by a few tenths of an eV in a glass. The core is frozen but for the hole."}, {"for": ["75%: a vacancy of O, with F (built at O227), 2.8 Å into the amorphous In₃GaZn₂O₈ from interface 1: O112, 2.5 Å from the defect's centre, with bonds to three Ga and one Zn"], "about": "XPS binding energies by ΔSCF in VASP 6.6.1, with plane waves to 420 eV and PAW potentials, in the screened hybrid HSE06, the meta-GGA r²SCAN and the GGA PBEsol, each self-consistent. A binding energy is the total energy with one core electron taken from one atom, less the ground state's, with the atoms held. The valence electrons relax about the hole. The hole is spherical and has no spin, and the other core electrons are frozen, so there are no multiplets, spin–orbit splittings, satellites or widths. The structures were relaxed beforehand in our DFT code's HSE06. The runs have the one k-point (¼, ¼, ¼). The electron leaves the cell, and the hole's periodic images are removed by this study's own solution of Komsa and Pasquarello's model, with the layers' calculated optical permittivities. That leaves a lone hole at its nearest interface, with the thick layer on each side going on for ever, and with any layer of under 8.5 Å between them as it is. No layer has free carriers. The defect has the lowest form that a search found near its site, from starts that were built by rule or proposed by learned potentials. It's named as it was built, and its bonds show what it became. Only a few of the added and near atoms have a hole. Most near ones were picked for a bond to an added atom or for the largest change of their potential in our DFT code, so they aren't typical. Each charge has the spin that a search for lower electronic states found in our DFT code, and keeps it with the hole. Of the charges that stayed at the defect, those given are up to three that HSE06 has lowest as the Fermi level crosses the upper half of the gap of amorphous In₃GaZn₂O₈, with the one at its top, and the neutral one of a bare O vacancy. None under −4 was tried, and those over +4 only for some impurities and added protons. The defect's own images are removed by that model too, with static permittivities, and its cell is lined up with the clean stack at the far atoms. Each binding energy is calculated as a difference from the same line in a gas, and put on an absolute scale by the measured O 1s at 539.9 eV in H₂O (as given in Huang, J. Chem. Theory Comput., 20, 7990, 2024). A shift uses no measured value. The valence edge of amorphous In₃GaZn₂O₈ is its bulk's, at the layer's middle in the clean stack, in each functional's own bands, and a crystal's includes spin–orbit coupling. Its distance from this cell's last filled level is our DFT code's, with r²SCAN's for PBEsol. A measurement from the Fermi level is higher by that level's height over the edge. Against measurements, this study's HSE06 values (r²SCAN's at metals) were off on average by 0.32 eV (28.4%) in 55 shifts of atoms at interfaces or defects (with the right sign in 50 of the 51 of 0.3 eV or more), 0.33 eV (12.1%) in 16 shifts between layers (with the right sign in 16 of the 16 of 0.3 eV or more) and 0.42 eV (42% of a typical shift of 1 eV) in 38 lines counted from another element's or from a metal's Fermi level. Our marks are 25% with nine right signs in ten for each of the first two groups, and 0.5 eV for the third. By those, the first misses. Without GeO₂'s values, whose miss led us to change Ge's PAW file, the first group was 0.29 eV (26.6%) off, and the first misses. 49 more measured values have no calculated one. A measured peak's assignment to a bonding is itself often inferred, and some were measured on another shell, as Ga's and Ge's 3d. Of the shifts in the first two groups, O's 12 were 0.50 eV (32.1%) off. As a test of the frozen core, HSE06's shifts between gas molecules were set against all-electron ΔSCF in PySCF: O 1s was, on average over 15 shifts, 0.02 eV (1%) off. Each value is one atom's, in one small model, and atoms of one bonding differ by a few tenths of an eV in a glass. The core is frozen but for the hole."}], "members": [{"member": "50%: a vacancy of O, with F (built at O227), 2.6 Å into the amorphous InGaZnO₄ from interface 1: O85, 2.8 Å from the defect's centre, with bonds to two Zn and one In", "note": "With the defect in charge +1, 5 bonds beyond the defect's own atoms have formed or broken, so the changes include a rearrangement of the stack.", "HSE06": 0.53, "r²SCAN": 0.51, "PBEsol": 0.48}, {"member": "75%: a vacancy of O, with F (built at O227), 2.8 Å into the amorphous In₃GaZn₂O₈ from interface 1: O112, 2.5 Å from the defect's centre, with bonds to three Ga and one Zn", "HSE06": 0.74, "r²SCAN": 0.7, "PBEsol": 0.63}], "agreement": {"margin": 0.1, "all methods": {"on_each_member's_sign": {"agree": 2, "disagree": 0}, "on_each_pair's_order": {"agree": 1, "disagree": 0}}, "r²SCAN against HSE06": {"on_each_member's_sign": {"agree": 2, "disagree": 0}, "on_each_pair's_order": {"agree": 1, "disagree": 0}, "mean_difference": -0.03, "mean_absolute_difference_as_percent_of_the_mean_size": 4.7, "mean_absolute_difference_in_changes_between_members_as_percent_of_their_mean_size": 9.5}, "PBEsol against HSE06": {"on_each_member's_sign": {"agree": 2, "disagree": 0}, "on_each_pair's_order": {"agree": 1, "disagree": 0}, "mean_difference": -0.08, "mean_absolute_difference_as_percent_of_the_mean_size": 12.6, "mean_absolute_difference_in_changes_between_members_as_percent_of_their_mean_size": 28.6}}}]}